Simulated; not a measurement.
{"formula": "CrF5", "space_group": "C2/c", "property": "magnetic ground state among collinear orders", "method": {"name": "r²SCAN+U+rVV10 (U = 1 eV on Cr)", "program": "dft", "known_error": "On oxides and halides with a U in our tests, it told rightly whether a magnet has a net moment or is an antiferromagnet in 158 of 184, missed measured ordered moments by 0.3 μB on average, and gave an order to 10 of 11 that really have none. Its competing phases and elements may have used any of our builds. Put on one zero, their energies agreed within 0.13 meV per atom in nine of ten, but about one magnetic run in fifty ended in another state."}, "notes": ["The moments are spins alone, and a site's is that within a sphere whose radius is about 0.4 of its atom's shortest bond.", "In our tests on five chlorides and bromides, the gap in r²SCAN with a U was up to 1.5 eV too narrow. We have tested no fluoride, whose gap may be several eV too narrow."], "caution": "Some of these results are doubtful; see the notes after them.", "structure": {"cell": {"a": 9.223, "b": 4.767, "c": 6.982, "beta": 112.02}, "sites": [["Cr", "4a", 0, 0, 0], ["F", "4e", 0, 0.1537, 0.25], ["F", "8f", 0.0924, 0.2985, 0.9626], ["F", "8f", 0.181, 0.1454, 0.6306]], "relaxed_in": "r²SCAN+U+rVV10 (U = 1 eV on Cr)", "starting_structure": "a calculated one from the Materials Project"}, "values": {"magnetic_order": "ferromagnetic", "kind_of_order_is_decided_in_this_method": true, "net_moment_μB_per_formula_unit": 1.0, "magnetisation_T": 0.16, "site_moments_μB": {"Cr": 0.85}, "list_of_orders": [{"order": "parallel spins", "energy_meV_per_magnetic_atom": 0}, {"order": "spins opposed in none of the Cr–Cr pairs at 3.49 Å, none at 4.77 Å and all at 5.20 Å", "energy_meV_per_magnetic_atom": 1.1}, {"order": "spins opposed in half of the Cr–Cr pairs at 3.49 Å, none at 4.77 Å and 1/4 at 5.20 Å", "energy_meV_per_magnetic_atom": 1.2}, {"order": "spins opposed in none of the Cr–Cr pairs at 3.49 Å, all at 4.77 Å and half at 5.20 Å", "energy_meV_per_magnetic_atom": 1.3}, {"order": "spins opposed in all of the Cr–Cr pairs at 3.49 Å, none at 4.77 Å and half at 5.20 Å", "energy_meV_per_magnetic_atom": 2.3}]}, "ground_state": {"method": "r²SCAN+U+rVV10", "program": "dft", "energy_above_hull_meV_per_atom": 53}, "notes_on_the_results": {"notes": ["By their coarse meshes of k-points, the list's energies can be several meV off.", "The crystal's relaxation moved far from the starting structure.", "The crystal lies 53 meV per atom above another structure of this formula, one from the Materials Project in space group Pbcm.", "This is the lowest state found from 15 collinear starts. The list's distances and energies, per Cr, are from rougher runs with fewer k-points, on the structure relaxed from parallel spins. With the full k-points, and relaxed only where that promised a gain, the best other state lies 1.1 meV per Cr higher. The list leaves out further states, from +1.9 up.", "The electrons with a U may settle in several states, and this is the lowest that a search found in this cell."]}}